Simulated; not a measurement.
{"material": "amorphous Zn₀.₇Ti₀.₃O₁.₁₁N₀.₁₂ on monolayer MoTe₂", "family": "amorphous insulators on monolayer channels", "design": {"channel": "MoTe2", "host": "Zn", "guest": "Ti", "share": 0.3, "nitrogen": 0.1}, "what": "one cell of amorphous Zn₀.₇Ti₀.₃O₁.₁₁N₀.₁₂", "formula": "Ti17Zn40N8O62", "method": "Quenched from the melt with the learned potential PET-MAD, which also gave the vibrations, and relaxed with its cell in r²SCAN (our DFT code). The gap with vibrations is from one snapshot, so its difference from the gap at rest is noisy. A gap is at Γ. It passes over one filled level for every 20 anions, and up to as many empty ones that are spread over fewer than ten atoms. The optical permittivity is from r²SCAN in VASP.", "check_against_measurements": {"summary": "This method failed its check, against 20 barriers for holes by photoemission on MoS₂ and WS₂ of one or more layers. A change of insulator was 1.31 eV off (root mean square), where 0.5 was allowed and predicting no change gives 1.28. The values were 1.0 eV off, and the worst, one each of TiO₂ and ZnO, 2.5 eV. Three changes of channel on silica were 0.95 eV off, against 0.57. Six conduction edges by internal photoemission were from 0.4 eV too low to 1.4 eV too high. These figures are from before hydrogen was tethered to the anions in the melt. The channel's gap, which the barrier for electrons subtracts, is unchecked, as are the density, the permittivity and the bonds.", "properties": {}}, "caveats": ["By our own rule, a cell is partly crystallised if its cations' strongest Bragg peak is over half a perfect crystal's. Glassy ones have 0.15 to 0.4 of it, and some lie between.", "The hybrid's gaps of these glasses can miss those of real films by about 2 eV either way. Silica's is 9.9 eV against a measured 8.9 (Afanas'ev and Stesmans, 2000)."], "quench_ps": 15.3, "partly_crystallised": false, "density_g_cm3": 4.595, "optical_permittivity_zz": 4.365, "gap_ev": {"r2scan": 2.409, "hse06": 3.52, "dielectric_dependent_pbe0": 4.066, "dielectric_dependent_pbe0_with_vibrations": 3.944}, "cations": {"Ti": {"anions_around": 4.941, "median_bond_angstrom": 1.891}, "Zn": {"anions_around": 3.9, "median_bond_angstrom": 1.988}}, "largest_force_left_ev_angstrom": 0.053, "structure_from_learned_potential": {"lattice_angstrom": [[11.766, 0.0, 0.0], [0.0, 11.766, 0.0], [0.0, 0.0, 11.766]], "sites_fractional": [["O", 0.3554, 0.2343, 0.1854], ["O", 0.6604, 0.5278, 0.6001], ["Ti", 0.3942, 0.3672, 0.79], ["O", 0.7134, 0.136, 0.5186], ["O", 0.8277, 0.854, 0.0164], ["Zn", 0.5752, 0.3783, 0.4393], ["O", 0.5658, 0.1355, 0.2742], ["Zn", 0.9731, 0.6141, 0.7968], ["O", 0.2792, 0.4624, 0.7627], ["Ti", 0.5754, 0.1497, 0.5843], ["O", 0.4709, 0.6169, 0.9793], ["Zn", 0.8289, 0.5245, 0.0446], ["O", 0.3711, 0.8735, 0.5538], ["Ti", 0.7313, 0.577, 0.2979], ["O", 0.8939, 0.0282, 0.6363], ["Ti", 0.3455, 0.9955, 0.9563], ["O", 0.8392, 0.5094, 0.2087], ["Zn", 0.7564, 0.9739, 0.5504], ["Zn", 0.4883, 0.758, 0.2193], ["O", 0.6226, 0.3374, 0.1009], ["Ti", 0.5313, 0.5951, 0.6476], ["Ti", 0.5938, 0.0616, 0.8663], ["Ti", 0.8977, 0.0908, 0.198], ["Ti", 0.4268, 0.1736, 0.3282], ["O", 0.0731, 0.0726, 0.2155], ["O", 0.9188, 0.9398, 0.2828], ["Zn", 0.2931, 0.0021, 0.4725], ["Zn", 0.6039, 0.5599, 0.8808], ["N", 0.1225, 0.2538, 0.0769], ["Zn", 0.3121, 0.4537, 0.4834], ["Ti", 0.9268, 0.7937, 0.638], ["O", 0.2161, 0.0888, 0.5944], ["O", 0.1311, 0.9562, 0.4311], ["Zn", 0.2175, 0.3523, 0.9821], ["O", 0.9983, 0.1848, 0.5004], ["O", 0.3663, 0.862, 0.0243], ["O", 0.6952, 0.6192, 0.0193], ["O", 0.8026, 0.7398, 0.2193], ["Zn", 0.0899, 0.545, 0.4316], ["Ti", 0.5174, 0.8607, 0.494], ["N", 0.1828, 0.6709, 0.4707], ["Zn", 0.6212, 0.9713, 0.259], ["Zn", 0.2378, 0.1294, 0.75], ["O", 0.9338, 0.1071, 0.0407], ["Zn", 0.8664, 0.3825, 0.3267], ["Zn", 0.7431, 0.6661, 0.5703], ["N", 0.0111, 0.4659, 0.7507], ["O", 0.5825, 0.1444, 0.743], ["O", 0.784, 0.6682, 0.4144], ["O", 0.3099, 0.0731, 0.3197], ["N", 0.8634, 0.2415, 0.2366], ["O", 0.6934, 0.1472, 0.9526], ["Zn", 0.3259, 0.3953, 0.2577], ["Ti", 0.0837, 0.3007, 0.4457], ["Zn", 0.049, 0.5087, 0.9868], ["O", 0.3374, 0.6977, 0.1898], ["O", 0.2233, 0.0572, 0.035], ["O", 0.8295, 0.3282, 0.6694], ["O", 0.1312, 0.8049, 0.9597], ["Zn", 0.9695, 0.7865, 0.9791], ["N", 0.2492, 0.7375, 0.7576], ["Zn", 0.694, 0.2224, 0.2011], ["O", 0.6997, 0.437, 0.3648], ["Zn", 0.3329, 0.5712, 0.0734], ["Zn", 0.5638, 0.5248, 0.1092], ["Zn", 0.9639, 0.292, 0.109], ["O", 0.7483, 0.0431, 0.1716], ["Zn", 0.6342, 0.8486, 0.7401], ["Zn", 0.462, 0.3002, 0.0734], ["N", 0.2048, 0.5192, 0.9872], ["Ti", 0.8331, 0.8159, 0.3591], ["O", 0.9083, 0.6414, 0.6271], ["O", 0.4226, 0.4522, 0.1425], ["O", 0.5871, 0.9602, 0.5943], ["O", 0.4943, 0.9057, 0.8305], ["O", 0.5024, 0.876, 0.338], ["O", 0.3977, 0.5623, 0.5725], ["O", 0.1325, 0.8155, 0.2224], ["Zn", 0.366, 0.8662, 0.7217], ["O", 0.4427, 0.1309, 0.4923], ["Zn", 0.1439, 0.4032, 0.6903], ["Zn", 0.8874, 0.3844, 0.8232], ["Zn", 0.9312, 0.4553, 0.6002], ["Zn", 0.2308, 0.7965, 0.0944], ["O", 0.2631, 0.9727, 0.8167], ["O", 0.3644, 0.236, 0.7154], ["O", 0.5652, 0.7245, 0.5437], ["Ti", 0.09, 0.1148, 0.9628], ["Zn", 0.7883, 0.0165, 0.0053], ["O", 0.5739, 0.305, 0.5829], ["Ti", 0.1346, 0.851, 0.8065], ["O", 0.159, 0.268, 0.3117], ["O", 0.599, 0.8429, 0.116], ["Ti", 0.1998, 0.1783, 0.192], ["O", 0.2387, 0.4998, 0.339], ["O", 0.718, 0.9034, 0.3998], ["O", 0.5969, 0.6253, 0.2373], ["Ti", 0.7251, 0.7619, 0.0885], ["Zn", 0.2692, 0.6686, 0.6087], ["O", 0.937, 0.6253, 0.9647], ["Zn", 0.6737, 0.3841, 0.6934], ["O", 0.4665, 0.0893, 0.9631], ["N", 0.1999, 0.3477, 0.5468], ["Zn", 0.2569, 0.668, 0.325], ["O", 0.1377, 0.2082, 0.8521], ["O", 0.941, 0.8186, 0.476], ["Zn", 0.3121, 0.2262, 0.5571], ["O", 0.0788, 0.8786, 0.6482], ["Zn", 0.8837, 0.9891, 0.794], ["Zn", 0.057, 0.0416, 0.5726], ["Zn", 0.4779, 0.7707, 0.9338], ["O", 0.572, 0.6913, 0.7707], ["Zn", 0.8562, 0.1926, 0.5856], ["O", 0.517, 0.4645, 0.761], ["O", 0.3777, 0.3246, 0.9364], ["Zn", 0.6949, 0.3074, 0.9587], ["Ti", 0.0756, 0.9369, 0.2886], ["O", 0.9739, 0.7831, 0.7981], ["O", 0.724, 0.9623, 0.8377], ["O", 0.425, 0.3326, 0.3869], ["Zn", 0.1146, 0.8086, 0.4991], ["O", 0.0304, 0.998, 0.8659], ["N", 0.9791, 0.4283, 0.4418], ["O", 0.7202, 0.4272, 0.8569], ["O", 0.9187, 0.3935, 0.9913], ["O", 0.7728, 0.8218, 0.6462], ["Zn", 0.2442, 0.604, 0.8534]]}, "structure_after_r2scan": {"lattice_angstrom": [[11.517, -0.346, -0.011], [-0.346, 11.867, -0.178], [-0.011, -0.178, 12.001]], "sites_fractional": [["O", 0.3567, 0.2304, 0.1786], ["O", 0.6345, 0.5078, 0.5692], ["Ti", 0.3798, 0.3679, 0.7989], ["O", 0.7094, 0.1351, 0.5036], ["O", 0.8056, 0.8372, 0.9999], ["Zn", 0.5868, 0.3815, 0.4465], ["O", 0.5568, 0.1241, 0.274], ["Zn", 0.9779, 0.5914, 0.8202], ["O", 0.267, 0.4585, 0.7708], ["Ti", 0.5727, 0.1383, 0.5727], ["O", 0.4516, 0.6301, 0.9392], ["Zn", 0.8461, 0.5104, 0.0439], ["O", 0.3733, 0.8568, 0.5699], ["Ti", 0.7537, 0.5763, 0.2935], ["O", 0.8988, 0.0592, 0.6334], ["Ti", 0.3299, 0.0067, 0.9585], ["O", 0.8615, 0.5093, 0.2053], ["Zn", 0.7651, 0.9761, 0.5555], ["Zn", 0.5049, 0.744, 0.2307], ["O", 0.6161, 0.3275, 0.1036], ["Ti", 0.5333, 0.5878, 0.6505], ["Ti", 0.5924, 0.0633, 0.8555], ["Ti", 0.8935, 0.0825, 0.2042], ["Ti", 0.4144, 0.1654, 0.3197], ["O", 0.0656, 0.094, 0.2083], ["O", 0.9449, 0.9516, 0.2985], ["Zn", 0.2977, 0.9912, 0.519], ["Zn", 0.6009, 0.5556, 0.8837], ["N", 0.1074, 0.2634, 0.0648], ["Zn", 0.3012, 0.4719, 0.5005], ["Ti", 0.9302, 0.778, 0.6457], ["O", 0.2089, 0.0933, 0.6077], ["O", 0.1417, 0.9643, 0.4438], ["Zn", 0.1936, 0.3858, 0.9983], ["O", 0.9976, 0.1892, 0.4754], ["O", 0.3687, 0.8831, 0.0273], ["O", 0.6923, 0.5877, 0.0279], ["O", 0.8112, 0.7471, 0.217], ["Zn", 0.0836, 0.5562, 0.4301], ["Ti", 0.5213, 0.8477, 0.5011], ["N", 0.1795, 0.6845, 0.4626], ["Zn", 0.6283, 0.9761, 0.2899], ["Zn", 0.2287, 0.1245, 0.7622], ["O", 0.9187, 0.0967, 0.045], ["Zn", 0.8707, 0.3765, 0.3191], ["Zn", 0.7352, 0.6456, 0.5441], ["N", 0.9974, 0.4584, 0.7423], ["O", 0.594, 0.1392, 0.7291], ["O", 0.8091, 0.6689, 0.4052], ["O", 0.2737, 0.0715, 0.2921], ["N", 0.8521, 0.2334, 0.2333], ["O", 0.6787, 0.1415, 0.9619], ["Zn", 0.3445, 0.4004, 0.2699], ["Ti", 0.0884, 0.3101, 0.4352], ["Zn", 0.0903, 0.6274, 0.0129], ["O", 0.3435, 0.7044, 0.1912], ["O", 0.2088, 0.0692, 0.0323], ["O", 0.8103, 0.3349, 0.6486], ["O", 0.132, 0.7956, 0.9671], ["Zn", 0.9615, 0.8182, 0.9568], ["N", 0.2577, 0.7341, 0.7602], ["Zn", 0.683, 0.2211, 0.2044], ["O", 0.7072, 0.4346, 0.3517], ["Zn", 0.3581, 0.5788, 0.0761], ["Zn", 0.5909, 0.49, 0.1357], ["Zn", 0.9423, 0.2822, 0.0951], ["O", 0.7474, 0.0113, 0.1785], ["Zn", 0.6653, 0.8289, 0.775], ["Zn", 0.4513, 0.3009, 0.064], ["N", 0.2154, 0.5442, 0.9953], ["Ti", 0.8525, 0.8305, 0.3558], ["O", 0.8829, 0.6316, 0.619], ["O", 0.4279, 0.4562, 0.1435], ["O", 0.5878, 0.964, 0.5798], ["O", 0.5155, 0.8973, 0.8332], ["O", 0.5092, 0.8632, 0.3478], ["O", 0.3897, 0.5846, 0.5853], ["O", 0.154, 0.8477, 0.2282], ["Zn", 0.3817, 0.8584, 0.7414], ["O", 0.4213, 0.1137, 0.4822], ["Zn", 0.1328, 0.3993, 0.6872], ["Zn", 0.8669, 0.3799, 0.812], ["Zn", 0.9189, 0.4617, 0.5938], ["Zn", 0.2411, 0.8055, 0.102], ["O", 0.2627, 0.9679, 0.8179], ["O", 0.3568, 0.2346, 0.7244], ["O", 0.5855, 0.7239, 0.5504], ["Ti", 0.069, 0.1098, 0.9633], ["Zn", 0.7703, 0.0038, 0.0082], ["O", 0.5551, 0.2901, 0.5737], ["Ti", 0.1429, 0.832, 0.8008], ["O", 0.1688, 0.291, 0.3016], ["O", 0.5899, 0.8034, 0.0982], ["Ti", 0.1911, 0.1982, 0.1776], ["O", 0.2671, 0.5102, 0.3511], ["O", 0.7322, 0.9043, 0.4048], ["O", 0.6114, 0.6178, 0.2433], ["Ti", 0.7274, 0.7385, 0.0879], ["Zn", 0.2675, 0.6949, 0.6006], ["O", 0.9346, 0.634, 0.977], ["Zn", 0.6505, 0.3696, 0.6905], ["O", 0.4517, 0.1004, 0.9333], ["N", 0.2024, 0.3464, 0.5483], ["Zn", 0.2672, 0.6722, 0.3263], ["O", 0.1, 0.182, 0.8412], ["O", 0.9356, 0.83, 0.4915], ["Zn", 0.3124, 0.2287, 0.5648], ["O", 0.0844, 0.8657, 0.656], ["Zn", 0.8868, 0.9965, 0.7783], ["Zn", 0.0509, 0.0565, 0.5602], ["Zn", 0.4879, 0.789, 0.9632], ["O", 0.6156, 0.672, 0.7637], ["Zn", 0.8563, 0.2064, 0.5684], ["O", 0.5034, 0.4647, 0.7505], ["O", 0.3566, 0.3369, 0.9431], ["Zn", 0.7009, 0.3034, 0.9631], ["Ti", 0.1282, 0.978, 0.2915], ["O", 0.9875, 0.7503, 0.7955], ["O", 0.7303, 0.9742, 0.8434], ["O", 0.439, 0.3142, 0.3735], ["Zn", 0.1022, 0.8149, 0.4867], ["O", 0.0097, 0.9706, 0.8827], ["N", 0.981, 0.4297, 0.4389], ["O", 0.6953, 0.4123, 0.8452], ["O", 0.8667, 0.3602, 0.981], ["O", 0.7996, 0.8498, 0.6732], ["Zn", 0.2879, 0.607, 0.8578]]}, "run_times": ["r²SCAN and HSE06 on the channel in our DFT code, 2 runs (3 to 12 atoms): 17 to 235 s each on 16 vCPUs (AMD EPYC, Intel Xeon).", "melt, quench and vibrations of the glass with PET-MAD, 6 runs (127 atoms): 1,674 to 3,552 s each on 4 vCPUs (AMD EPYC, Intel Xeon).", "r²SCAN relaxation of the glass in our DFT code, 6 runs (127 atoms): 300 to 844 s each on 16 vCPUs (AMD EPYC, Intel Xeon).", "levels of the glass in our DFT code, once with HSE06 and twice with dielectric-dependent PBE0, 6 runs (127 atoms): 489 to 1,199 s each on 16 vCPUs (AMD EPYC, Intel Xeon).", "melt and quench of the film with PET-MAD, 16 runs (184 atoms): 2,825 to 3,711 s each on 4 vCPUs (AMD EPYC).", "relaxation of the sheet on the film with PET-MAD and D3, 16 runs (220 atoms): 609 to 1,200 s each on 4 vCPUs (AMD EPYC).", "r²SCAN+rVV10 relaxation of the stack in our DFT code, 16 runs (220 atoms): 137 to 630 s each on 16 vCPUs (AMD EPYC, Intel Xeon)."]}